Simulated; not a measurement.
{"material": "amorphous Si₅₆B₃₃Ti₁₁ oxide", "family": "silicate glasses and oxynitrides", "design": {"base": "Si", "second": "Ti", "second_percent": 11, "third": "B", "third_percent": 33, "fourth": null, "fourth_percent": 0, "nitrogen": 0}, "nominal_atomic_percent": {"B": 11.64, "O": 64.73, "Si": 19.75, "Ti": 3.88}, "method": "One cell of this glass, which learned potentials quenched from the melt and DFT then relaxed. One cell's values scatter about the glass's. Springs kept the hot anions from pairing. So fast a quench leaves more disorder than a real glass has, and the composition may really crystallise or unmix. VASP then calculated the cells in r²SCAN+rVV10 at one k-point, without spin. A cell counts as relaxed if no force is over 0.15 eV/Å. A learned potential proposes how the ions follow a strain or a field, and directions in which it slides are pinned. That can leave one cell's modulus a fifth too high. The moduli are Voigt's averages, an upper bound. Neighbours are counted within 1.32 times the cation's usual distance to its three nearest anions, and their means are over the cations. The mean bond length averages each kind of bond's median. The formation energy is from the elements' crystals and molecules, whose runs had their own cutoff and k-meshes, with no correction. The electrons' responses are plain r²SCAN's. The spectrum is of independent electrons on a finer mesh, with the empty bands raised by HSE06's shift. Tauc's line is fitted where α is 30,000 to 100,000 per cm, and no gap is given where it ends well below the cells' lowest transitions. The index is at 633 nm, from ε∞ in a finite field, with that spectrum's dispersion.", "check_against_measurements": {"summary": "Against measurements on dense films and bulk glasses of oxides and oxynitrides, this method's mean error, and its root-mean-square error in a change, were: density 1% low and 5% (45 cases); Young's modulus 18% low and 21% (29 cases); index 1% high and 3% (34 cases); dielectric constant κ 3% low and 37% (76 cases); Tauc gap 13% low and 23% (31 cases, and 1 with no value). Over amorphous materials of all sorts, they were 1% high and 2% for 50 bond lengths, and 1% high and 13% for 53 coordination numbers. No formation energy or thermal conductivity was compared.", "properties": {"density": {"bar": "met", "least_change_taken_as_resolved": "12%"}, "Young's modulus": {"bar": "missed, with an error in a change of 21% (23% among films), against a bar of 11% and 64% for predicting no change", "least_change_taken_as_resolved": "26%"}, "refractive index": {"bar": "missed, with an error in a change of 4.1% among films, against a bar of 3.5% and 19% for predicting no change", "least_change_taken_as_resolved": "7%"}, "dielectric constant κ": {"bar": "missed, with an error in a change of 37% (45% among films), against a bar of 15% and 90% for predicting no change", "least_change_taken_as_resolved": "57%"}, "Tauc gap": {"bar": "missed, with an error in a change of 23%, against a bar of 9% and 39% for predicting no change", "least_change_taken_as_resolved": "26%"}, "mean bond length": {"bar": "missed, with an error in a change of 2.7% among films, against a bar of 2% and 22% for predicting no change", "least_change_taken_as_resolved": "4%"}, "mean coordination number": {"bar": "missed, with an error in a change of 13% (15% among films), against a bar of 10% and 69% for predicting no change", "least_change_taken_as_resolved": "17%"}}}, "atoms_in_the_cell": {"B": 12, "O": 66, "Si": 20, "Ti": 4}, "density_g_per_cm3": 2.111, "youngs_modulus_gpa": 46.88, "mean_coordination": 3.667, "mean_bond_length_angstrom": 1.574, "formation_energy_ev_per_atom": -2.859, "static_dielectric_constant": 4.021, "refractive_index": 1.507, "tauc_gap_ev": 5.393, "bulk_modulus_gpa": 31.665, "shear_modulus_gpa": 18.703, "electronic_dielectric_constant": 2.233, "hse06_gap_between_levels_at_gamma_ev": 5.407, "failures": [], "structure_from_the_learned_potential": {"cubic_cell_side_angstrom": 11.51, "positions_angstrom": {"B": [[10.022, 4.886, 3.722], [8.878, 9.624, 9.738], [7.332, 3.472, 0.239], [9.71, 2.504, 0.128], [11.384, 3.877, 10.07], [1.376, 0.356, 5.09], [0.539, 7.585, 4.279], [6.619, 6.944, 0.254], [5.888, 0.734, 7.439], [1.971, 4.318, 5.269], [6.084, 4.892, 1.65], [8.91, 2.528, 7.133]], "O": [[8.35, 2.582, 0.116], [2.524, 9.686, 11.378], [6.062, 8.179, 0.098], [4.821, 5.566, 9.575], [1.505, 5.433, 1.205], [6.294, 2.744, 4.381], [4.492, 0.815, 10.816], [11.443, 9.525, 7.669], [0.099, 5.214, 10.149], [3.151, 4.865, 5.656], [7.165, 4.079, 1.48], [10.359, 1.53, 0.853], [1.214, 7.609, 10.457], [5.67, 4.46, 6.326], [10.365, 7.309, 0.647], [5.851, 6.037, 0.953], [9.425, 5.974, 4.36], [3.385, 7.203, 0.336], [9.63, 11.223, 7.033], [3.383, 0.08, 1.487], [5.517, 8.361, 2.937], [0.075, 0.477, 8.688], [2.355, 9.424, 2.488], [8.163, 8.581, 1.796], [3.595, 8.657, 4.644], [6.428, 3.735, 10.758], [0.791, 11.209, 1.394], [11.308, 7.057, 8.369], [3.893, 4.302, 0.135], [0.34, 7.27, 2.978], [1.023, 3.918, 6.179], [6.97, 11.415, 7.245], [3.467, 2.254, 3.435], [10.412, 3.409, 10.9], [5.474, 1.727, 1.59], [0.247, 6.676, 5.257], [9.191, 8.704, 8.777], [3.616, 8.012, 9.433], [1.161, 2.279, 1.972], [0.568, 3.078, 9.197], [0.98, 8.814, 4.651], [8.005, 3.198, 6.356], [8.479, 10.892, 9.413], [10.463, 3.806, 4.45], [5.062, 4.535, 2.489], [2.355, 11.038, 4.606], [9.697, 7.749, 6.461], [10.291, 4.944, 2.388], [0.625, 0.021, 6.155], [1.146, 1.556, 4.501], [5.873, 10.772, 1.075], [10.262, 5.136, 6.705], [5.148, 6.529, 4.845], [8.946, 9.282, 11.037], [7.928, 6.742, 11.449], [5.711, 1.881, 6.739], [2.252, 5.902, 8.757], [8.507, 1.757, 8.193], [3.429, 6.621, 2.918], [1.112, 1.358, 11.01], [10.251, 2.576, 6.832], [1.745, 4.044, 3.928], [4.324, 6.586, 7.268], [2.558, 1.246, 8.902], [4.967, 0.437, 8.38], [4.431, 2.972, 9.342]], "Si": [[4.42, 7.529, 3.8], [2.699, 8.19, 10.779], [10.211, 6.417, 5.723], [2.241, 10.467, 1.272], [2.335, 9.503, 4.108], [4.102, 1.39, 9.365], [8.391, 0.143, 7.985], [4.874, 4.145, 10.375], [10.42, 8.283, 7.828], [10.916, 3.809, 6.024], [1.06, 1.538, 9.413], [6.432, 3.088, 5.96], [0.448, 1.229, 0.955], [8.919, 7.964, 0.476], [11.215, 11.1, 7.379], [4.816, 0.454, 0.829], [4.559, 5.594, 6.019], [1.856, 2.51, 3.403], [3.771, 6.516, 8.772], [0.856, 6.429, 9.399]], "Ti": [[11.403, 6.175, 1.638], [6.42, 9.133, 1.594], [5.122, 2.752, 3.012], [3.283, 5.712, 1.306]]}}, "structure_relaxed_by_dft": {"cubic_cell_side_angstrom": 11.511, "positions_angstrom": {"B": [[10.024, 4.885, 3.719], [8.896, 9.615, 9.743], [7.321, 3.467, 0.252], [9.713, 2.508, 0.154], [11.376, 3.883, 10.088], [1.374, 0.367, 5.087], [0.547, 7.558, 4.268], [6.618, 6.942, 0.254], [5.887, 0.731, 7.432], [1.971, 4.331, 5.271], [6.059, 4.896, 1.657], [8.906, 2.531, 7.141]], "O": [[8.354, 2.596, 0.127], [2.524, 9.687, 11.384], [6.07, 8.19, 0.112], [4.84, 5.576, 9.591], [1.509, 5.409, 1.187], [6.306, 2.763, 4.366], [4.457, 0.821, 10.816], [11.462, 9.535, 7.652], [0.09, 5.226, 10.149], [3.143, 4.889, 5.664], [7.133, 4.066, 1.501], [10.358, 1.525, 0.875], [1.213, 7.613, 10.464], [5.66, 4.455, 6.328], [10.37, 7.314, 0.645], [5.845, 6.042, 0.956], [9.422, 5.973, 4.36], [3.386, 7.19, 0.335], [9.632, 11.225, 7.023], [3.389, 0.074, 1.501], [5.507, 8.358, 2.924], [0.06, 0.478, 8.693], [2.357, 9.412, 2.486], [8.156, 8.566, 1.804], [3.595, 8.658, 4.647], [6.423, 3.736, 10.766], [0.795, 11.21, 1.407], [11.36, 7.057, 8.332], [3.894, 4.296, 0.139], [0.366, 7.224, 2.966], [1.017, 3.922, 6.177], [6.972, 11.41, 7.256], [3.476, 2.267, 3.414], [10.432, 3.421, 10.95], [5.479, 1.744, 1.565], [0.246, 6.655, 5.253], [9.249, 8.69, 8.801], [3.62, 8.019, 9.439], [1.169, 2.29, 1.96], [0.543, 3.078, 9.206], [0.975, 8.796, 4.639], [7.997, 3.207, 6.373], [8.501, 10.882, 9.403], [10.462, 3.805, 4.452], [5.027, 4.547, 2.495], [2.333, 11.029, 4.6], [9.712, 7.758, 6.458], [10.297, 4.946, 2.382], [0.625, 0.058, 6.162], [1.159, 1.569, 4.49], [5.878, 10.785, 1.052], [10.251, 5.134, 6.707], [5.148, 6.53, 4.843], [8.932, 9.28, 11.047], [7.929, 6.735, 11.448], [5.714, 1.864, 6.705], [2.271, 5.891, 8.787], [8.508, 1.751, 8.202], [3.416, 6.631, 2.914], [1.103, 1.346, 11.01], [10.249, 2.573, 6.835], [1.752, 4.058, 3.923], [4.33, 6.587, 7.277], [2.543, 1.257, 8.891], [4.962, 0.451, 8.379], [4.426, 2.979, 9.336]], "Si": [[4.417, 7.528, 3.799], [2.703, 8.188, 10.788], [10.209, 6.416, 5.725], [2.244, 10.465, 1.28], [2.33, 9.495, 4.106], [4.087, 1.397, 9.358], [8.397, 0.139, 7.983], [4.874, 4.145, 10.376], [10.453, 8.282, 7.82], [10.913, 3.807, 6.029], [1.046, 1.54, 9.414], [6.432, 3.09, 5.953], [0.448, 1.227, 0.96], [8.917, 7.961, 0.482], [11.22, 11.111, 7.374], [4.809, 0.463, 0.822], [4.558, 5.599, 6.022], [1.863, 2.526, 3.392], [3.786, 6.52, 8.784], [0.865, 6.428, 9.402]], "Ti": [[11.411, 6.162, 1.616], [6.422, 9.148, 1.602], [5.132, 2.763, 2.997], [3.281, 5.701, 1.314]]}}, "run_times": ["melt and quench on the learned potential PET-MAD-S 1.6 (with VASP's single points, to correct its pressure), 5 runs (102 atoms): 6,243 to 7,185 s each on 4 vCPUs (AMD EPYC).", "r²SCAN+rVV10 relaxation in VASP, 6 runs (102 atoms): 356 to 779 s each on 16 vCPUs (AMD EPYC, Intel Xeon).", "r²SCAN response to a field in VASP, 4 runs (102 atoms): 955 to 2,642 s each on 16 vCPUs (AMD EPYC, Intel Xeon).", "r²SCAN+rVV10 force constants in VASP, 4 runs (102 atoms): 492 to 704 s each on 16 vCPUs (AMD EPYC, Intel Xeon).", "r²SCAN+rVV10 elastic constants in VASP, 6 runs (102 atoms): 813 to 2,664 s each on 16 vCPUs (AMD EPYC, Intel Xeon).", "HSE06 levels in VASP, 4 runs (102 atoms): 145 to 294 s each on 16 vCPUs (AMD EPYC, Intel Xeon).", "r²SCAN optical spectrum in VASP, 4 runs (102 atoms): 525 to 1,085 s each on 16 vCPUs (AMD EPYC).", "r²SCAN response to a field in VASP (again, by damped steps, as the Born charges had missed their sum rule), 3 runs (102 atoms): 1,879 to 2,335 s each on 16 vCPUs (AMD EPYC).", "melt and quench on the learned potential PET-MAD-S 1.6 (102 atoms): 7,324 s on 4 vCPUs (AMD EPYC)."]}